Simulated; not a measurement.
{"formula": "CsSnI3", "space_group": "Pnma", "property": "cell", "units": {"volume": "Å³ per atom", "a": "Å", "b": "Å", "c": "Å"}, "notes": ["A calculated cell leaves out zero-point and thermal expansion, unless its method names them.", "The starting structure is a calculated one from the Materials Project, with 20 atoms in the primitive cell.", "Two forms have this group. This is the black perovskite, and the yellow form is calculated apart.", "A method without structure_from relaxed the crystal itself. Its time sums all of its runs on this crystal, with any search of magnetic orders. A method with structure_from starts from that ground state, whose runs its time leaves out, and so does one with relaxed_again_from, which then relaxes the crystal by its own method. Runs on elements and free atoms, which many crystals share, are mostly left out too. Machines differ, so like runs' times can differ severalfold. K-points are counted before symmetry."], "caution": "Some of these results are doubtful; see the notes after them.", "calculated": {"the local density approximation": [{"method": "LDA", "program": "our DFT code", "caution": "Some of these results are doubtful; see the notes after them.", "values": {"volume": 42.39, "a": 8.756, "b": 12.075, "c": 8.019}, "vCPU_hours": 1.0, "longest_run": "Our DFT code, LDA single point (20 atoms, 18 k-points, spin-polarised): 2.2 min on 4 vCPUs (Intel Xeon)"}], "GGAs": [{"method": "AM05", "program": "VASP 6.6.1", "caution": "Some of these results are doubtful; see the notes after them.", "values": {"volume": 46.97, "a": 8.835, "b": 12.375, "c": 8.591}}, {"method": "BLYP", "program": "our DFT code", "caution": "Some of these results are doubtful; see the notes after them.", "values": {"volume": 52.88, "a": 9.205, "b": 12.824, "c": 8.958}, "vCPU_hours": 0.75, "longest_run": "Our DFT code, BLYP single point (20 atoms, 18 k-points, spin-polarised): 2.5 min on 4 vCPUs (Intel Xeon)"}, {"method": "PBE", "program": "VASP 6.6.1", "caution": "Some of these results are doubtful; see the notes after them.", "values": {"volume": 48.57, "a": 8.949, "b": 12.508, "c": 8.679}}, {"method": "PBE", "program": "our DFT code", "caution": "Some of these results are doubtful; see the notes after them.", "values": {"volume": 48.62, "a": 8.949, "b": 12.516, "c": 8.682}, "vCPU_hours": 0.59, "longest_run": "Our DFT code, PBE single point (20 atoms, 18 k-points, spin-polarised): 2.0 min on 4 vCPUs (Intel Xeon)"}, {"method": "PBEsol", "program": "our DFT code", "caution": "Some of these results are doubtful; see the notes after them.", "values": {"volume": 44.99, "a": 8.787, "b": 12.241, "c": 8.365}, "vCPU_hours": 0.86, "longest_run": "Our DFT code, PBEsol single point (20 atoms, 18 k-points, spin-polarised): 2.2 min on 4 vCPUs (Intel Xeon)"}, {"method": "PBEsol", "program": "VASP 6.6.1", "caution": "Some of these results are doubtful; see the notes after them.", "values": {"volume": 44.99, "a": 8.791, "b": 12.237, "c": 8.363}}, {"method": "revPBE", "program": "our DFT code", "caution": "Some of these results are doubtful; see the notes after them.", "values": {"volume": 51.64, "a": 9.067, "b": 12.751, "c": 8.933}, "vCPU_hours": 0.79, "longest_run": "Our DFT code, revPBE single point (20 atoms, 18 k-points, spin-polarised): 2.0 min on 4 vCPUs (Intel Xeon)"}, {"method": "RPBE", "program": "our DFT code", "values": {"volume": 52.45, "a": 9.103, "b": 12.818, "c": 8.99}, "vCPU_hours": 0.75, "longest_run": "Our DFT code, RPBE single point (20 atoms, 18 k-points, spin-polarised): 2.3 min on 4 vCPUs (Intel Xeon)"}], "GGAs with dispersion forces": [{"method": "BEEF-vdW", "program": "VASP 6.6.1", "caution": "Some of these results are doubtful; see the notes after them.", "values": {"volume": 50.11, "a": 9.043, "b": 12.665, "c": 8.751}}, {"method": "optB86b-vdW", "program": "VASP 6.6.1", "caution": "Some of these results are doubtful; see the notes after them.", "values": {"volume": 45.49, "a": 8.904, "b": 12.355, "c": 8.269}}, {"method": "optB88-vdW", "program": "VASP 6.6.1", "caution": "Some of these results are doubtful; see the notes after them.", "values": {"volume": 46.15, "a": 8.973, "b": 12.41, "c": 8.288}}, {"method": "PBE+D3", "program": "our DFT code", "caution": "Some of these results are doubtful; see the notes after them.", "values": {"volume": 45.94, "a": 8.799, "b": 12.346, "c": 8.458}, "vCPU_hours": 0.94, "longest_run": "Our DFT code, PBE+D3 single point (20 atoms, 18 k-points, spin-polarised): 2.2 min on 4 vCPUs (Intel Xeon)"}, {"method": "rev-vdW-DF2", "program": "VASP 6.6.1", "caution": "Some of these results are doubtful; see the notes after them.", "values": {"volume": 45.78, "a": 8.926, "b": 12.372, "c": 8.291}}, {"method": "revPBE+D3", "program": "our DFT code", "caution": "Some of these results are doubtful; see the notes after them.", "values": {"volume": 46.52, "a": 8.735, "b": 12.406, "c": 8.586}, "vCPU_hours": 1.3, "longest_run": "Our DFT code, revPBE+D3 single point (20 atoms, 18 k-points, spin-polarised): 2.4 min on 4 vCPUs (Intel Xeon)"}, {"method": "rVV10", "program": "VASP 6.6.1", "caution": "Some of these results are doubtful; see the notes after them.", "values": {"volume": 46.33, "a": 9.053, "b": 12.443, "c": 8.226}}, {"method": "vdW-DF-cx", "program": "VASP 6.6.1", "caution": "Some of these results are doubtful; see the notes after them.", "values": {"volume": 45.22, "a": 8.818, "b": 12.314, "c": 8.328}}, {"method": "vdW-DF2", "program": "VASP 6.6.1", "caution": "Some of these results are doubtful; see the notes after them.", "values": {"volume": 50.78, "a": 9.276, "b": 12.745, "c": 8.591}}, {"method": "vdW-DF3-opt2", "program": "VASP 6.6.1", "caution": "Some of these results are doubtful; see the notes after them.", "values": {"volume": 45.13, "a": 8.929, "b": 12.336, "c": 8.195}}], "meta-GGAs": [{"method": "LAK", "program": "VASP 6.6.1", "caution": "Some of these results are doubtful; see the notes after them.", "values": {"volume": 48.74, "a": 9.094, "b": 12.553, "c": 8.539}}, {"method": "MS2", "program": "VASP 6.6.1", "caution": "Some of these results are doubtful; see the notes after them.", "values": {"volume": 47.48, "a": 8.903, "b": 12.436, "c": 8.576}}, {"method": "r²SCAN", "program": "our DFT code", "caution": "Some of these results are doubtful; see the notes after them.", "values": {"volume": 47.28, "a": 8.866, "b": 12.431, "c": 8.581}, "vCPU_hours": 0.78, "longest_run": "Our DFT code, r²SCAN relaxation (20 atoms, 24 k-points, 8 steps): 60 s on 16 vCPUs (Intel Xeon)"}, {"method": "r²SCAN", "program": "VASP 6.6.1", "caution": "Some of these results are doubtful; see the notes after them.", "values": {"volume": 47.33, "a": 8.877, "b": 12.437, "c": 8.574}}, {"method": "r²SCAN", "program": "ABINIT 10.8.3", "caution": "Some of these results are doubtful; see the notes after them.", "values": {"volume": 47.34, "a": 8.873, "b": 12.437, "c": 8.58}}, {"method": "r²SCAN+D3", "program": "our DFT code", "caution": "Some of these results are doubtful; see the notes after them.", "values": {"volume": 46.07, "a": 8.826, "b": 12.352, "c": 8.452}, "vCPU_hours": 1.1, "longest_run": "Our DFT code, r²SCAN+D3 single point (20 atoms, 18 k-points, spin-polarised): 3.1 min on 4 vCPUs (Intel Xeon)"}, {"method": "r²SCAN+D4", "program": "our DFT code", "caution": "Some of these results are doubtful; see the notes after them.", "values": {"volume": 46.41, "a": 8.838, "b": 12.373, "c": 8.488}, "vCPU_hours": 1.0, "longest_run": "Our DFT code, r²SCAN+D4 single point (20 atoms, 18 k-points, spin-polarised): 2.5 min on 4 vCPUs (Intel Xeon)"}, {"method": "r²SCAN+rVV10", "program": "our DFT code", "caution": "Some of these results are doubtful; see the notes after them.", "values": {"volume": 45.54, "a": 8.816, "b": 12.326, "c": 8.381}, "vCPU_hours": 0.87, "longest_run": "Our DFT code, r²SCAN+rVV10 relaxation (20 atoms, 24 k-points, 6 steps): 36 s on 16 vCPUs (Intel Xeon)"}, {"method": "SCAN", "program": "VASP 6.6.1", "caution": "Some of these results are doubtful; see the notes after them.", "values": {"volume": 46.8, "a": 8.854, "b": 12.401, "c": 8.525}}], "hybrid functionals": [{"method": "B3LYP", "program": "our DFT code", "caution": "Some of these results are doubtful; see the notes after them.", "values": {"volume": 51.17, "a": 9.109, "b": 12.701, "c": 8.845}, "vCPU_hours": 1.6, "longest_run": "Our DFT code, r²SCAN single point (20 atoms, 8 k-points): 63 s on 4 vCPUs (Intel Xeon)"}, {"method": "HSE06", "program": "our DFT code", "notes": ["If this is a halide perovskite, that gap is far too narrow: in our tests by 0.5 eV with germanium, and in static cubic cells by 1.1 to 2.1 with tin and 1.5 with lead."], "caution": "Some of these results are doubtful; see the notes after them.", "values": {"volume": 47.78, "a": 8.906, "b": 12.453, "c": 8.617}, "vCPU_hours": 1.6, "longest_run": "Our DFT code, r²SCAN relaxation (20 atoms, 24 k-points, 8 steps): 60 s on 16 vCPUs (Intel Xeon)"}, {"method": "HSE06", "program": "VASP 6.6.1", "caution": "Some of these results are doubtful; see the notes after them.", "values": {"volume": 48.02, "a": 8.793, "b": 12.373, "c": 8.828}}, {"method": "HSE06+D3", "program": "our DFT code", "caution": "Some of these results are doubtful; see the notes after them.", "values": {"volume": 44.25, "a": 8.705, "b": 12.214, "c": 8.324}, "vCPU_hours": 2.5, "longest_run": "Our DFT code, HSE06+D3 relaxation (20 atoms, 12 k-points, 4 steps): 2.0 min on 32 vCPUs (Intel Xeon)"}, {"method": "HSEsol", "program": "our DFT code", "caution": "Some of these results are doubtful; see the notes after them.", "values": {"volume": 45.18, "a": 8.764, "b": 12.236, "c": 8.427}, "vCPU_hours": 9.5, "longest_run": "Our DFT code, HSEsol relaxation (20 atoms, 8 k-points, 7 steps): 11 min on 32 vCPUs (AMD EPYC)"}, {"method": "PBE0", "program": "our DFT code", "caution": "Some of these results are doubtful; see the notes after them.", "values": {"volume": 47.72, "a": 8.908, "b": 12.451, "c": 8.606}, "vCPU_hours": 2.3, "longest_run": "Our DFT code, r²SCAN single point with band energies (20 atoms, 24 k-points, bands at 4 k-points): 97 s on 4 vCPUs (Intel Xeon)"}, {"method": "r²SCAN0", "program": "our DFT code", "caution": "Some of these results are doubtful; see the notes after them.", "values": {"volume": 46.86, "a": 8.839, "b": 12.389, "c": 8.559}, "vCPU_hours": 2.7, "longest_run": "Our DFT code, r²SCAN relaxation (20 atoms, 8 k-points, 5 steps): 1.9 min on 4 vCPUs (Intel Xeon)"}, {"method": "r²SCANh", "program": "our DFT code", "caution": "Some of these results are doubtful; see the notes after them.", "values": {"volume": 47.12, "a": 8.854, "b": 12.414, "c": 8.573}, "vCPU_hours": 2.5, "longest_run": "Our DFT code, r²SCAN relaxation (20 atoms, 8 k-points, 5 steps): 1.9 min on 4 vCPUs (Intel Xeon)"}]}, "without_a_value": [{"methods": ["revTPSS in VASP"], "why": "Our set-up doesn't run it."}, {"methods": ["r²SCAN-L in VASP"], "why": "Our set-up doesn't run it."}, {"methods": ["OFR2 in VASP"], "why": "Our set-up doesn't run it."}], "notes_on_the_results": {"notes_on_several_methods": [{"methods": ["LDA", "AM05", "BLYP", "PBE", "PBEsol", "revPBE", "BEEF-vdW", "optB86b-vdW", "optB88-vdW", "PBE+D3", "rev-vdW-DF2", "revPBE+D3", "rVV10", "vdW-DF-cx", "vdW-DF2", "vdW-DF3-opt2", "LAK", "MS2", "r²SCAN", "r²SCAN+D3", "r²SCAN+D4", "r²SCAN+rVV10", "SCAN", "B3LYP", "HSE06", "HSE06+D3", "HSEsol", "PBE0", "r²SCAN0", "r²SCANh"], "note": "Its relaxation moved far from the starting structure, so its bonding may differ from the real crystal's."}]}}